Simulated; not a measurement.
{"formula": "C8H4Cu2IN5", "space_group": "C2/c", "property": "relaxed structure and formation energy", "method": {"name": "r²SCAN+rVV10", "program": "dft", "known_error": "On molecular and organic crystals with hydrogen in our tests, none with a Hubbard U, it put 14 formation energies 0.1 eV per atom below their measured enthalpies, and made volumes 5% too small, on average. Its competing phases and elements may have used any of our builds. Put on one zero, their energies agreed within 0.13 meV per atom in nine of ten, but about one magnetic run in fifty ended in another state."}, "notes": ["The values with spin–orbit coupling rest on a further run, with no atom moved. All the others leave it out.", "The hull is built from a list of measured and predicted phases of these elements, in the same method. Most of those were relaxed by a learned potential and then loosely by DFT, which in a few left the potential's cell as it was.", "In our tests the cohesive energies of 22 transition metals missed by 0.4 eV per atom on average, and a compound carries its elements' errors in proportion.", "The formation energy leaves out zero-point energy, which matters with so much hydrogen.", "An organic compound can lie far above the hull and still keep, since its bonds change only over high barriers.", "The groups are judged by their atoms' distances, and leave out bonds to metals.", "A label such as Cu1 counts that element's sites, in the structure's order.", "The formation energy is relative to fcc Cu, graphite, N₂ molecules, H₂ molecules and solid I₂.", "Our list of phases has no other structure of this formula, so none was compared.", "r²SCAN binds monovalent Cu in halides too weakly against divalent Cu and the metal, by 0.3 to 0.5 eV for each Cu atom in our tests against measurement. So it makes the real CuCl, CuBr and CuI unstable, and halides with less Cu too stable.", "r²SCAN+rVV10 puts Cu's and Ag's filled d levels too high, so such a compound's gap is typically 0.6 to 1.1 eV too narrow, and can close."], "caution": "Some of these results are doubtful; see the notes after them.", "structure": {"cell": {"a": 20.699, "b": 8.647, "c": 11.743, "beta": 110.87}, "sites": [["Cu", "8f", 0.1543, -0.003, 0.2318], ["Cu", "8f", 0.2488, 0.3317, 0.4077], ["C", "8f", 0.0182, 0.1441, 0.5848], ["C", "8f", 0.0405, 0.2411, 0.9595], ["C", "8f", 0.0512, 0.3402, 0.0591], ["C", "8f", 0.0877, 0.2362, 0.8991], ["C", "8f", 0.1092, 0.4343, 0.0958], ["C", "8f", 0.1458, 0.331, 0.937], ["C", "8f", 0.1562, 0.4305, 0.0359], ["C", "8f", 0.1932, 0.3275, 0.8704], ["N", "8f", 0.0656, 0.064, 0.6276], ["N", "8f", 0.1954, 0.2155, 0.7927], ["N", "8f", 0.2307, 0.1075, 0.2045], ["N", "8f", 0.2387, 0.4391, 0.8727], ["N", "8f", 0.2423, 0.2605, 0.7457], ["H", "8f", 0.0145, 0.342, 0.1057], ["H", "8f", 0.0786, 0.1587, 0.823], ["H", "8f", 0.1181, 0.5108, 0.1729], ["H", "8f", 0.2016, 0.504, 0.0661], ["I", "8f", 0.1364, 0.1875, 0.3998]], "relaxed_in": "r²SCAN+rVV10", "before_relaxation": {"source": "a measured one from the Crystallography Open Database", "space_group": "C2/c", "cell": {"a": 20.731, "b": 8.856, "c": 12.083, "beta": 110.73}, "sites": [["Cu", "8f", 0.1563, 0.0027, 0.2415], ["Cu", "8f", 0.2476, 0.3356, 0.4051], ["C", "8f", 0.0186, 0.1393, 0.5872], ["C", "8f", 0.0406, 0.2372, 0.9574], ["C", "8f", 0.0517, 0.3301, 0.0556], ["C", "8f", 0.0866, 0.2362, 0.8971], ["C", "8f", 0.1083, 0.4219, 0.0902], ["C", "8f", 0.144, 0.3295, 0.9333], ["C", "8f", 0.1549, 0.4226, 0.0308], ["C", "8f", 0.1911, 0.3284, 0.8661], ["N", "8f", 0.0652, 0.0626, 0.6287], ["N", "8f", 0.1939, 0.2166, 0.7933], ["N", "8f", 0.2352, 0.1082, 0.2094], ["N", "8f", 0.2349, 0.4385, 0.8654], ["N", "8f", 0.2402, 0.2615, 0.746], ["H", "8f", 0.0213, 0.3296, 0.0966], ["H", "8f", 0.0788, 0.1727, 0.8324], ["H", "8f", 0.116, 0.4854, 0.155], ["H", "8f", 0.1933, 0.4854, 0.0564], ["I", "8f", 0.138, 0.1854, 0.4041]]}}, "values": {"formation_energy_eV_per_atom": 0.115, "energy_above_hull_meV_per_atom": 275, "cohesive_energy_eV_per_atom": 5.12, "band_gap_eV": 1.53, "gap_is_direct": true, "least_direct_gap_eV": 1.53, "density_g_per_cm3": 2.87, "volume_Å3_per_atom": 12.27, "magnetic_order": "none", "formation_energy_with_spin_orbit_eV_per_atom": 0.117, "band_gap_with_spin_orbit_eV": 1.51, "least_direct_gap_with_spin_orbit_eV": 1.51, "covalent_groups_of_non_metals_per_formula_unit": {"C8H4N5": 1}, "dimensions_of_bonding": 3, "is_polar": false, "nearest_neighbours_Å": {"C–H": 1.08, "C–N": 1.16, "N–N": 1.31, "C–C": 1.39, "Cu–N": 1.88, "Cu–I": 2.61}, "neighbours": {"Cu1": "3 N (1 at 1.88, 1 at 1.97 and 1 at 2.04 Å) and 1 I at 2.70 Å [CuN₃I tetrahedron, angles 99 to 133°]", "Cu2": "2 N at 2.02 and 2.04 Å (104° apart), 1 Cu at 2.57 Å and 2 I at 2.61 and 2.64 Å [CuN₂I₂ tetrahedron, angles 98 to 121°]", "C1": "1 N at 1.16 Å and 1 C at 1.41 Å (N–C–C 176°)", "C2 and C6": "3 C at 1.39 to 1.46 Å", "C3, C4, C5 and C7": "1 H at 1.08 Å and 2 C at 1.39 to 1.40 Å (C–C–C 119 to 121°)", "C8": "2 N at 1.34 Å and 1 C at 1.46 Å", "N1": "1 C at 1.16 Å and 1 Cu at 1.88 Å (C–N–Cu 158°)", "N2 and N4": "1 N at 1.33 to 1.34 Å, 1 C at 1.34 Å (N–N–C 106°) and 1 Cu at 2.02 to 2.04 Å", "N3 and N5": "2 N at 1.31 to 1.34 Å (109° apart) and 1 Cu at 1.97 to 2.04 Å", "H1, H2, H3 and H4": "1 C at 1.08 Å", "I": "3 Cu (1 at 2.61, 1 at 2.64 and 1 at 2.70 Å)"}, "shortest_distances_of_other_pairs_Å": {"Cu–C": 2.99}, "lowest_mixture_of_other_formulas": [{"formula": "C", "share_of_atoms": 0.4}, {"formula": "NH4I", "space_group": "P4/nmm", "share_of_atoms": 0.3, "formation_energy_eV_per_atom": -0.499, "structure_is_from": "the Materials Project"}, {"formula": "N2", "space_group": "P4_2/mnm", "share_of_atoms": 0.2, "formation_energy_eV_per_atom": -0.047, "structure_is_from": "the Materials Project"}, {"formula": "Cu", "share_of_atoms": 0.1}], "energy_above_that_mixture_meV_per_atom": 275}, "measured": ["Measured at an unlisted temperature: a = 20.731 Å, b = 8.856 Å, c = 12.083 Å and β = 110.73° (Li et al., Chemical communications (Cambridge, England), 2008; COD 7103246). The relaxed volume is 5.3% smaller. In the measured cell, the relaxed fractional coordinates put every atom but H within 0.13 Å of its measured place, and every H within 0.31 Å. A measured place of H is often rough, above all where it was found with X-rays, which hardly see H and put it too near the atom that it is bonded to."], "notes_on_the_results": {"notes": ["DFT reaches this structure both by itself and after a learned potential has taken the relaxation's first steps. No distortion of lower symmetry was looked for, except any that an order of spins or orbitals brings, so the crystal may be unstable against one.", "Its volume ends 5% smaller than in the measured structure from which it began.", "Through its 3 N and 1 I, Cu1 shares corners with 2 Cu (Cu–I–Cu 88 to 106°). Through its 2 N and 2 I, Cu2 shares an edge with 1 Cu, and corners with 2 Cu (Cu–I–Cu 88 to 106°). That count leaves out C.", "No moments survive from a start with parallel spins.", "The band gap is direct, at the zone-boundary point k = (1, 0, 0). The valence bands are as high at a point near k = (0.33, 0, 0.39), to within 0.01 eV. Here k is in the reciprocal axes of the conventional cell."]}, "run_times": {"relaxation_and_ground_state": ["The learned potential PET-MAD, first guess at the structure, which DFT may not use (80 atoms): 31 s on 4 vCPUs (Intel Xeon).", "r²SCAN+rVV10 single point, 4 runs (80 atoms): from 11 s (9 k-points) to 27 s (50 k-points) on 16 vCPUs (AMD EPYC), summing to 83 s.", "r²SCAN+rVV10 relaxation, 2 runs (80 atoms): 28 s (9 k-points, 8 steps) and 41 s (12 k-points, 9 steps) on 16 vCPUs (AMD EPYC).", "r²SCAN+rVV10 single point with band energies, 2 runs (80 atoms, 12 k-points): 41 s (bands at 42 k-points) and 43 s (bands at 48 k-points) on 16 vCPUs (AMD EPYC).", "r²SCAN+rVV10+SOC single point with band energies (80 atoms, 9 k-points, bands at 8 k-points): 44 s on 16 vCPUs (AMD EPYC).", "Together these used 77 vCPU-minutes."]}}